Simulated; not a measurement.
{"material": "amorphous Al₆₂Hf₂₆Ba₁₂ oxide", "family": "amorphous high-κ oxides", "design": {"base": "Al", "second": "Ba", "second_percent": 12, "third": "Hf", "third_percent": 26, "fourth": null, "fourth_percent": 0, "nitrogen": 0}, "nominal_atomic_percent": {"Al": 24.12, "Ba": 4.67, "Hf": 10.12, "O": 61.09}, "method": "One cell of this glass, which learned potentials quenched from the melt and DFT then relaxed. One cell's values scatter about the glass's. Springs kept the hot anions from pairing. So fast a quench leaves more disorder than a real glass has, and the composition may really crystallise or unmix. VASP then calculated the cells in r²SCAN+rVV10 at one k-point, without spin. A cell counts as relaxed if no force is over 0.15 eV/Å. A learned potential proposes how the ions follow a strain or a field, and directions in which it slides are pinned. That can leave one cell's modulus a fifth too high. The moduli are Voigt's averages, an upper bound. Neighbours are counted within 1.32 times the cation's usual distance to its three nearest anions, and their means are over the cations. The mean bond length averages each kind of bond's median. The formation energy is from the elements' crystals and molecules, whose runs had their own cutoff and k-meshes, with no correction. The electrons' responses are plain r²SCAN's. The spectrum is of independent electrons on a finer mesh, with the empty bands raised by HSE06's shift. Tauc's line is fitted where α is 30,000 to 200,000 per cm, and no gap is given where it ends well below the cells' lowest transitions. The index is at 633 nm, from ε∞ in a finite field, with that spectrum's dispersion.", "check_against_measurements": {"summary": "Against measurements on dense films and bulk glasses of oxides and oxynitrides, this method's mean error, and its root-mean-square error in a change, were: density 1% low and 5% (45 cases); Young's modulus 18% low and 21% (29 cases); index 1% high and 3% (34 cases); dielectric constant κ 3% low and 37% (76 cases); Tauc gap 13% low and 23% (31 cases, and 1 with no value). Over amorphous materials of all sorts, they were 1% high and 2% for 50 bond lengths, and 1% high and 13% for 53 coordination numbers. No formation energy or thermal conductivity was compared.", "properties": {"density": {"bar": "met", "least_change_taken_as_resolved": "12%"}, "Young's modulus": {"bar": "missed, with an error in a change of 21% (23% among films), against a bar of 11% and 64% for predicting no change", "least_change_taken_as_resolved": "26%"}, "refractive index": {"bar": "missed, with an error in a change of 4.1% among films, against a bar of 3.5% and 19% for predicting no change", "least_change_taken_as_resolved": "7%"}, "dielectric constant κ": {"bar": "missed, with an error in a change of 37% (45% among films), against a bar of 15% and 90% for predicting no change", "least_change_taken_as_resolved": "57%"}, "Tauc gap": {"bar": "missed, with an error in a change of 23%, against a bar of 9% and 39% for predicting no change", "least_change_taken_as_resolved": "26%"}, "mean bond length": {"bar": "missed, with an error in a change of 2.7% among films, against a bar of 2% and 22% for predicting no change", "least_change_taken_as_resolved": "4%"}, "mean coordination number": {"bar": "missed, with an error in a change of 13% (15% among films), against a bar of 10% and 69% for predicting no change", "least_change_taken_as_resolved": "17%"}}}, "atoms_in_the_cell": {"Al": 24, "Ba": 5, "Hf": 10, "O": 61}, "density_g_per_cm3": 5.138, "youngs_modulus_gpa": 118.759, "mean_coordination": 5.333, "mean_bond_length_angstrom": 2.088, "formation_energy_ev_per_atom": -3.394, "static_dielectric_constant": 10.203, "refractive_index": 1.771, "tauc_gap_ev": 5.876, "bulk_modulus_gpa": 96.129, "shear_modulus_gpa": 45.885, "electronic_dielectric_constant": 3.072, "hse06_gap_between_levels_at_gamma_ev": 5.243, "failures": [], "structure_from_the_learned_potential": {"cubic_cell_side_angstrom": 10.998, "positions_angstrom": {"Al": [[9.631, 9.746, 1.279], [3.985, 1.064, 2.67], [9.225, 8.826, 9.351], [6.734, 10.088, 2.707], [10.945, 9.262, 6.771], [7.41, 1.614, 4.587], [5.457, 3.805, 3.264], [3.752, 0.55, 7.861], [4.161, 8.405, 7.406], [9.458, 6.463, 0.477], [8.678, 7.731, 3.456], [0.785, 1.557, 2.343], [0.36, 7.186, 2.13], [3.774, 3.782, 0.948], [6.153, 2.903, 7.369], [3.157, 6.372, 9.156], [8.431, 4.763, 9.155], [2.347, 1.387, 10.881], [5.164, 1.518, 9.88], [3.094, 6.451, 1.334], [2.377, 4.486, 3.632], [0.698, 6.928, 5.001], [5.513, 4.783, 10.284], [6.815, 9.833, 10.765]], "Ba": [[3.334, 8.882, 4.041], [9.023, 1.528, 10.712], [8.99, 4.259, 3.057], [7.268, 9.787, 6.597], [1.475, 9.194, 10.389]], "Hf": [[0.526, 1.184, 8.264], [3.767, 5.285, 6.069], [1.916, 1.892, 5.208], [6.688, 7.252, 9.299], [0.734, 4.269, 0.067], [9.83, 10.997, 4.079], [9.048, 2.755, 6.769], [0.834, 4.354, 7.351], [8.986, 6.11, 6.477], [6.186, 6.858, 1.818]], "O": [[2.368, 1.369, 7.194], [6.431, 5.136, 2.743], [8.357, 7.415, 5.165], [9.751, 4.431, 7.835], [0.766, 10.265, 7.942], [2.259, 6.088, 10.644], [2.516, 4.821, 1.893], [4.895, 5.986, 9.187], [6.112, 8.188, 0.094], [6.703, 2.675, 3.53], [4.104, 4.433, 4.191], [0.139, 2.536, 6.514], [10.518, 6.956, 3.668], [2.059, 6.051, 4.379], [9.825, 10.278, 5.865], [9.823, 8.308, 7.775], [8.55, 4.419, 5.566], [1.444, 2.973, 3.483], [7.526, 10.95, 4.053], [0.058, 2.803, 1.216], [3.563, 0.664, 9.777], [4.448, 2.731, 2.177], [5.114, 10.732, 2.493], [2.513, 3.105, 10.972], [0.026, 5.967, 6.303], [7.799, 10.148, 1.226], [5.087, 3.127, 10.535], [9.843, 10.018, 10.467], [9.659, 4.789, 10.495], [4.355, 7.255, 2.335], [7.535, 3.318, 8.433], [7.537, 9.351, 9.212], [0.784, 3.418, 9.114], [10.419, 8.121, 0.982], [6.327, 0.471, 10.511], [9.425, 9.286, 3.07], [3.962, 7.27, 6.061], [1.008, 8.517, 5.593], [2.211, 3.863, 5.821], [9.168, 1.884, 4.681], [0.873, 0.862, 10.184], [7.125, 5.334, 10.407], [7.13, 1.868, 6.291], [6.831, 8.352, 3.097], [2.529, 5.415, 7.812], [3.487, 1.093, 4.351], [9.544, 1.353, 8.198], [8.744, 7.33, 10.127], [5.227, 4.224, 6.782], [5.155, 1.643, 8.106], [2.419, 0.891, 1.62], [0.741, 0.664, 4.044], [4.173, 10.112, 7.024], [1.955, 7.756, 1.866], [5.832, 8.094, 7.777], [4.643, 5.349, 0.72], [8.406, 6.675, 1.947], [3.087, 8.058, 8.747], [7.785, 6.07, 8.038], [10.387, 0.328, 1.923], [10.922, 5.686, 1.334]]}}, "structure_relaxed_by_dft": {"cubic_cell_side_angstrom": 10.979, "positions_angstrom": {"Al": [[9.615, 9.727, 1.276], [3.983, 1.062, 2.668], [9.219, 8.798, 9.327], [6.723, 10.058, 2.699], [10.937, 9.24, 6.769], [7.408, 1.606, 4.57], [5.468, 3.783, 3.253], [3.729, 0.561, 7.856], [4.126, 8.407, 7.382], [9.444, 6.445, 0.475], [8.648, 7.712, 3.457], [0.785, 1.553, 2.359], [0.354, 7.176, 2.132], [3.767, 3.775, 0.949], [6.131, 2.907, 7.353], [3.136, 6.348, 9.13], [8.412, 4.765, 9.142], [2.337, 1.387, 10.87], [5.162, 1.517, 9.859], [3.094, 6.433, 1.34], [2.378, 4.462, 3.641], [0.714, 6.911, 4.994], [5.499, 4.774, 10.266], [6.813, 9.813, 10.738]], "Ba": [[3.313, 8.873, 4.012], [8.999, 1.555, 10.741], [9.001, 4.231, 3.03], [7.252, 9.774, 6.582], [1.497, 9.191, 10.397]], "Hf": [[0.503, 1.192, 8.262], [3.76, 5.295, 6.036], [1.912, 1.882, 5.209], [6.661, 7.242, 9.266], [0.74, 4.264, 0.072], [9.812, 10.966, 4.075], [9.024, 2.767, 6.753], [0.832, 4.339, 7.326], [8.986, 6.126, 6.479], [6.184, 6.832, 1.797]], "O": [[2.344, 1.384, 7.2], [6.435, 5.116, 2.732], [8.335, 7.429, 5.172], [9.735, 4.442, 7.834], [0.757, 10.243, 7.953], [2.243, 6.052, 10.623], [2.511, 4.803, 1.896], [4.875, 5.979, 9.175], [6.093, 8.179, 0.089], [6.724, 2.647, 3.475], [4.115, 4.414, 4.173], [0.133, 2.529, 6.504], [10.501, 6.937, 3.673], [2.077, 6.039, 4.374], [9.817, 10.259, 5.871], [9.814, 8.252, 7.75], [8.559, 4.431, 5.549], [1.434, 2.96, 3.484], [7.527, 10.923, 4.037], [0.06, 2.797, 1.229], [3.558, 0.661, 9.766], [4.445, 2.719, 2.17], [5.104, 10.704, 2.482], [2.507, 3.1, 10.953], [0.042, 5.946, 6.285], [7.787, 10.119, 1.224], [5.066, 3.122, 10.523], [9.822, 10.001, 10.445], [9.633, 4.77, 10.491], [4.354, 7.254, 2.326], [7.509, 3.33, 8.411], [7.53, 9.316, 9.185], [0.778, 3.412, 9.1], [10.402, 8.108, 0.976], [6.34, 0.473, 10.468], [9.413, 9.256, 3.065], [3.951, 7.28, 6.032], [1.019, 8.499, 5.592], [2.211, 3.855, 5.783], [9.16, 1.874, 4.69], [0.863, 0.865, 10.181], [7.107, 5.338, 10.399], [7.106, 1.884, 6.266], [6.82, 8.326, 3.091], [2.524, 5.404, 7.776], [3.501, 1.105, 4.354], [9.504, 1.37, 8.199], [8.736, 7.302, 10.101], [5.215, 4.227, 6.761], [5.132, 1.65, 8.087], [2.418, 0.891, 1.627], [0.747, 0.651, 4.05], [4.138, 10.112, 7.002], [1.95, 7.734, 1.859], [5.796, 8.104, 7.759], [4.632, 5.344, 0.72], [8.394, 6.665, 1.945], [3.068, 8.036, 8.731], [7.757, 6.062, 8.017], [10.366, 0.329, 1.935], [10.906, 5.676, 1.335]]}}, "run_times": ["melt and quench on the learned potential PET-MAD-S 1.6 (with VASP's single points, to correct its pressure), 6 runs (98 to 100 atoms): 2,876 to 5,854 s each on 4 vCPUs (AMD EPYC, Intel Xeon).", "r²SCAN+rVV10 relaxation in VASP, 6 runs (98 to 100 atoms): 191 to 1,172 s each on 16 vCPUs (AMD EPYC, Intel Xeon).", "r²SCAN response to a field in VASP, 4 runs (98 to 100 atoms): 1,277 to 1,869 s each on 16 vCPUs (AMD EPYC).", "r²SCAN+rVV10 force constants in VASP, 4 runs (98 to 100 atoms): 543 to 624 s each on 16 vCPUs (AMD EPYC).", "r²SCAN+rVV10 elastic constants in VASP, 6 runs (98 to 100 atoms): 809 to 1,422 s each on 16 vCPUs (AMD EPYC, Intel Xeon).", "HSE06 levels in VASP, 4 runs (98 to 100 atoms): 201 to 310 s each on 16 vCPUs (AMD EPYC).", "r²SCAN optical spectrum in VASP, 4 runs (98 to 100 atoms): 279 to 937 s each on 16 vCPUs (AMD EPYC)."]}